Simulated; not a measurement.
{"formula": "V3CrC", "space_group": "C2/m", "property": "plasma frequency and Fermi velocity", "method": {"name": "r²SCAN", "program": "The DFT code and BoltzTraP2 26.3.1", "known_error": "In our tests on 28 metals, its plasma frequencies missed the measured ones by 13% in the median and were mostly too high, most of all in the magnets Fe and FeSn, at 1.7 and 2.6 times the measured."}, "notes": ["BoltzTraP2 interpolated the bands from 6510 irreducible k-points. The sums over the Fermi surface are at 300 K, without spin–orbit coupling. The plasma frequency is Drude's, unscreened. All electrons are taken to have one mean free path λ, which isn't calculated. Correlations that make electrons heavier are left out.", "These are the figures of the magnetic order that is given, and can change much with that order.", "The remaining notes are on the crystal's structure and ground state.", "r²SCAN puts the magnetic metals Cr, Fe and Co too low in energy beside many of their compounds, so one that has been made can seem unstable, most of all where that element is among its competing phases."], "caution": "The crystal's structure or ground state is in some doubt; see the notes after the results.", "values": {"plasma_frequency_eV": 1.98, "rms_fermi_velocity_1e5_m_per_s": 2.27, "resistivity_times_mean_free_path_1e-16_ohm_m2": 30.9, "lowest_plasma_frequency_eV": 1.74, "highest_plasma_frequency_eV": 2.27, "resistivity_times_mean_free_path_along_best_axis_1e-16_ohm_m2": 25.3, "resistivity_times_mean_free_path_along_worst_axis_1e-16_ohm_m2": 38.8}, "structure": {"cell": {"a": 9.123, "b": 4.12, "c": 6.675, "beta": 112.48}, "sites": [["V", "4i", 0.1077, 0, 0.2172], ["V", "4i", 0.1383, 0, 0.6445], ["V", "4i", 0.3648, 0, 0.0698], ["Cr", "4i", 0.3806, 0, 0.5578], ["C", "4i", 0.1278, 0, 0.9346]], "relaxed_in": "r²SCAN", "starting_structure": "a calculated one from the Alexandria database"}, "ground_state": {"method": "r²SCAN", "program": "dft", "energy_above_hull_meV_per_atom": 82, "magnetic_order": "antiferromagnetic"}, "notes_on_the_results": {"notes": ["The plasma frequency is 2.27 eV along b, 1.90 at 16° from the normal to the bc plane and 1.74 at 16° from c, with a root mean square of 1.98. On their own k-mesh, these sums have 0.34 states per eV and atom at the Fermi level.", "The resistivity times λ is 25.3 × 10⁻¹⁶ Ω m² along b, 31.4 at 3° from the normal to the bc plane and 38.8 at 3° from c, with a harmonic mean of 30.9.", "The remaining notes are on the crystal's structure and ground state.", "Only some starts reach its moments, and DFT often gives such a metal moments that the real one lacks, so this one's may not be real."]}, "run_times": {"this_property": ["r²SCAN single point with band energies, 27 runs (20 atoms, 400 k-points, spin-polarised): from 57 s (bands at 111 k-points) to 2.3 min (bands at 465 k-points) on 16 vCPUs (AMD EPYC), summing to 38 min.", "BoltzTraP2, band interpolation and Boltzmann transport, 4 runs (20 atoms, 18 bands): from 6 s (111 irreducible k-points) to 30 s (2,018 irreducible k-points) on 4 vCPUs (AMD EPYC), summing to 55 s.", "BoltzTraP2, band interpolation and Boltzmann transport (20 atoms, 18 bands, 6,510 irreducible k-points): 3.8 min on 32 vCPUs (AMD EPYC).", "Together these used 12 vCPU-hours."]}}